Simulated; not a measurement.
{"fragment": "cyclo[CH2CH2CH2CH2CH]", "formula": "C5H9", "face": "Al₃Sc(111)", "about": "Part of a network of reactions for the thermal atomic layer deposition of Al3Sc on itself. The slab was cut from the crystal at rev-vdW-DF2's lattice (a = 4.094 Å), and is 7.3 Å thick, with its lowest 50% of atoms held and Al and Sc outermost. In rev-vdW-DF2 it had the lowest surface energy of 9 endings of 5 low-index faces that aren't polar, each in its smallest cell, at chemical potentials midway between those of the film's equilibria with its two neighbouring solids. In rev-vdW-DF2's tests of this slab with Cl, CO and an adatom, a finer k-mesh than the energies' moved an energy of adsorption by up to 0.03 eV (2.3%), a wider cell (where the site was the same) by 0.04 eV (2.8%), and more held layers by 0.11 eV (7.6%), where the percentages are of those energies' mean size.", "method": "Plane-wave PAW DFT. rev-vdW-DF2 made the structures and vibrations, from starts that learned potentials proposed, and r²SCAN+rVV10, optB88-vdW and RPBE are single points on those structures. optB88-vdW is close kin to rev-vdW-DF2, so their agreement shows little, and RPBE has no dispersion, so it binds large fragments too weakly. A star marks what is adsorbed. Each fragment is alone in its cell on a clean face, where a film that grows is crowded and rough. Energies are electronic, with no zero-point energy unless they say so. The slab is Al48Sc16, with its lowest 32 atoms held, in a cell of 1.16 nm² by 25 Å, with a dipole correction. Its k-mesh is 2×2 shifted for structures and 3×3 shifted for energies, which are extrapolated from a Gaussian smearing of 0.2 eV. Each energy had a search for lower electronic states. rev-vdW-DF2's also tested for a magnet, and the other methods have spin only where it found one. Free molecules and solids were relaxed in rev-vdW-DF2 too, in cells and meshes of their own, and each method has one cutoff for them and the slab. Atoms count as bonded within 1.22 times the sum of their covalent radii plus 0.1 Å, and hollows of different stacking aren't told apart. Wavenumbers are with the slab held still, so by the reduced mass the stretch of a bond to one of its atoms is too low, by up to about half where that atom is much the lighter.", "search": "The learned potential PET-MAD relaxed 112 starts, which were made by docking it at random sites. It then tried 96 changes to the lowest. Another learned potential relaxed 144 more starts. DFT relaxed 5 of the proposed structures.", "known_errors": ["Against 9 binding energies of H, O and small molecules on Ru, Rh and Ir, derived from measurements, the mean absolute error was 0.33 eV (29% of the mean size) in rev-vdW-DF2, 0.49 (43%) in r²SCAN+rVV10, 0.33 (29%) in optB88-vdW and 0.29 (25%) in RPBE. In rev-vdW-DF2, all of them were too strong. RPBE's error is mostly that of NH₃ and two alkanes, which it binds too weakly or not at all. In rev-vdW-DF2, 7 differences between them of over 0.2 eV (0.61 on average) were 25% off, and 100% had the right sign. So rev-vdW-DF2 missed our pass mark (0.2 eV and 25%, with differences under 50% off and 85% right in sign). Trends between faces are barely tested. No measured case had a halogen, a precursor or a large ligand, or was on Mo or a compound.", "A random 75 early fragments were searched again, about three times as hard and from another seed. In rev-vdW-DF2 that found a state over 0.1 eV lower (3% of a mean formation energy) in 6 of them, by at most 0.8 eV. The larger ones among them had had about 50 to 65 starts on PET-MAD, where later ones have 112."], "formation_energy_eV": {"reaction": "5 CH4(g) → cyclo[CH2CH2CH2CH2CH]* + 5.5 H2(g)", "rev-vdW-DF2": 3.53, "r²SCAN+rVV10": 4.02, "optB88-vdW": 3.52, "RPBE": 5.06, "range": "1.54 eV, 38% of their mean size (0.50 eV without RPBE)", "signs": "agree"}, "in_rev-vdW-DF2": {"bonded": "C to 1 Al and 1 Sc; C to 1 Sc; H to 1 Sc", "bonds_to_the_slab_Å": {"C1–Al(s)": [2.17], "C1–Sc(s)": [2.67], "C3–Sc(s)": [2.58], "H4–Sc(s)": [2.08]}, "own_bonds_Å": {"C1–C3": 1.56, "C3–C6": 1.55, "C6–C9": 1.53, "C1–C12": 1.55, "C9–C12": 1.53}, "bader_charge_e": -0.74, "bader_charges_e": {"C1": -0.64, "C3": -0.05, "C6": 0.05, "C9": 0.04, "C12": 0.03}, "work_function_eV": {"clean": 4.43, "with_it": 3.93}, "d_band_centre_of_the_bonded_atoms_when_clean_eV": 1.95, "largest_move_of_a_slab_atom_Å": 0.2, "wavenumbers_cm-1": "46 57 83 106 167 207 234 371 555 621 771 838 840 875 902 906 983 994 1009 1031 1137 1162 1195 1245 1254 1280 1287 1292 1359 1418 1435 1437 1447 2581 2869 2899 2930 2938 2972 2973 2988 3003", "poses_and_their_eV_above_it_on_the_structures_mesh": [["C to 1 Al and 1 Sc; C to 1 Sc; H to 1 Sc", 0.0], ["C to 1 Al and 1 Sc; H to 1 Sc", 0.12], ["C to 1 Al and 1 Sc; H to 1 Sc", 0.15]], "structure_Å": "C1 0.00 0.00 1.94; H2 -1.06 -0.28 2.12; C3 0.85 -1.17 2.51; H4 1.75 -1.51 1.91; H5 0.23 -2.07 2.67; C6 1.47 -0.66 3.84; H7 1.52 -1.46 4.60; H8 2.50 -0.32 3.65; C9 0.60 0.52 4.24; H10 -0.34 0.17 4.70; H11 1.09 1.20 4.96; C12 0.31 1.19 2.89; H13 -0.51 1.92 2.93; H14 1.21 1.74 2.56; Sc(s) 1.08 -1.42 -0.05; Al(s) -0.30 1.05 0.07"}, "run_times": ["a search for a fragment's poses with the learned potential PET-MAD (78 atoms): 625 s on 16 vCPUs (AMD EPYC).", "relaxations with a learned potential, and not DFT (78 atoms): 29 s on one shared H100.", "rev-vdW-DF2 relaxation of a slab, 6 runs (64 to 78 atoms): 17 to 213 s each on 16 vCPUs (AMD EPYC).", "rev-vdW-DF2 single point on a slab, with a search for lower electronic states, 3 runs (64 to 78 atoms): 14 to 174 s each on 16 vCPUs (AMD EPYC).", "r²SCAN+rVV10 single point on a slab, with a search for lower electronic states, 2 runs (64 to 78 atoms): 59 to 98 s each on 16 vCPUs (AMD EPYC).", "optB88-vdW single point on a slab, with a search for lower electronic states, 2 runs (64 to 78 atoms): 23 to 47 s each on 16 vCPUs (AMD EPYC).", "RPBE single point on a slab, with a search for lower electronic states, 2 runs (64 to 78 atoms): 12 to 27 s each on 16 vCPUs (AMD EPYC).", "rev-vdW-DF2 force constants of an adsorbate by finite differences in the DFT code, 3 runs (78 atoms): 329 to 400 s each on 16 vCPUs (AMD EPYC)."]}